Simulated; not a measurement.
{"series": "ZrO2 with n Al on cation sites, n Sc on cation sites and n anion vacancies, in a cell of 32 formula units, stress-free", "what_changes": "the number n", "about": "These values are gathered from the members' own records, and the series may have further members that aren't given here. A pair of members is compared in the methods that have both. The methods disagree on it if two put it in opposite orders, each by more than any stated margin, and it's otherwise too close to tell if one is within that margin. Signs are counted likewise. A percentage is null where the mean size is within the margin. Agreement between methods doesn't show that they're right.", "quantities": [{"quantity": "the monoclinic (P2₁/c) phase's energy over the polar phase's, in meV per formula unit", "methods_and_checks": ["DFT, from structures that the learned potential PET-MAD proposed. Each semilocal functional has its own relaxations, and any other method is a single point on those of r²SCAN+rVV10. The nearest checks against measurements follow, for r²SCAN+rVV10. The tetragonal phase's energy over the monoclinic's at 0 K, against the heats of that change in hot HfO2 and ZrO2: 28% too high on 2 values (mark 30%); the change is 98% off. This missed our marks. Whether the dopants with which one lab found a high remanent polarisation (Y, La, Sr, Ba, Nd, Sm and Er) favour polar over monoclinic HfO2, at 6.25%, more than those with a low one (Al, Ga, In, Mg, Co and Ni): 42 of 42 pairs go the right way. This met our marks. The order within either group wasn't tested. Which way HfO2's phases move with more Y, Sr, Ba, Mg or Ce, against experiment: 5 of 6 go the right way. This met our marks. The wrong one is Mg's."], "members": [{"member": "n = 0 (Zr32O64)", "r²SCAN+rVV10": -34.2, "r²SCAN": -50.4, "PBEsol": -52.7, "LDA": -39.5, "HSE06": -62.7, "RPA@r²SCAN": -39.3}, {"member": "n = 1 (Zr30AlScO63)", "r²SCAN+rVV10": -33.4, "r²SCAN": -48.3, "PBEsol": -50.9, "LDA": -37.5, "HSE06": -60.3}, {"member": "n = 2 (Zr28Al2Sc2O62)", "note": "The polar phase isn't kept in LDA. Its own record lists a doubt. Of two searches for the stress-free polar phase, before any neutral vacancy was added, the less distorted cell was kept, which lay 23% of the way to another phase or variant. The other, at 30%, was 5 meV per formula unit lower in r²SCAN+rVV10.", "r²SCAN": -51.0, "PBEsol": -53.3, "HSE06": -63.1}]}, {"quantity": "the tetragonal (P4₂/nmc) phase's energy over the polar phase's, in meV per formula unit", "methods_and_checks": ["DFT, from structures that the learned potential PET-MAD proposed. Each semilocal functional has its own relaxations, and any other method is a single point on those of r²SCAN+rVV10. The nearest checks against measurements follow, for r²SCAN+rVV10. The tetragonal phase's energy over the monoclinic's at 0 K, against the heats of that change in hot HfO2 and ZrO2: 28% too high on 2 values (mark 30%); the change is 98% off. This missed our marks. Whether the dopants with which one lab found a high remanent polarisation (Y, La, Sr, Ba, Nd, Sm and Er) favour polar over monoclinic HfO2, at 6.25%, more than those with a low one (Al, Ga, In, Mg, Co and Ni): 42 of 42 pairs go the right way. This met our marks. The order within either group wasn't tested. Which way HfO2's phases move with more Y, Sr, Ba, Mg or Ce, against experiment: 5 of 6 go the right way. This met our marks. The wrong one is Mg's."], "members": [{"member": "n = 0 (Zr32O64)", "r²SCAN+rVV10": 26.8, "r²SCAN": 30.4, "PBEsol": 26.0, "LDA": 10.1, "HSE06": 31.7, "RPA@r²SCAN": 24.3}, {"member": "n = 1 (Zr30AlScO63)", "r²SCAN+rVV10": 0.9, "r²SCAN": 5.8, "PBEsol": 1.7, "LDA": -15.6, "HSE06": 6.9}, {"member": "n = 2 (Zr28Al2Sc2O62)", "note": "The polar phase isn't kept in LDA. Its own record lists a doubt. Of two searches for the stress-free polar phase, before any neutral vacancy was added, the less distorted cell was kept, which lay 23% of the way to another phase or variant. The other, at 30%, was 5 meV per formula unit lower in r²SCAN+rVV10. The cell that is listed as tetragonal is so only on average. It has distorted with the cell's own period, and only 62% of the Hf and Zr that could have eight bonds keep them. An undistorted tetragonal phase would lie higher.", "r²SCAN": -39.7, "PBEsol": -39.2, "HSE06": -38.6}]}, {"quantity": "the polar phase's gap, in eV", "methods_and_checks": ["DFT, from structures that the learned potential PET-MAD proposed. Each semilocal functional has its own relaxations, and any other method is a single point on those of r²SCAN+rVV10. The gap counts a defect's level. The nearest checks against measurements follow. The HSE06 gap, against a film of Hf0.5Zr0.5O2: 6% too high on 1 value (mark 10%). This met our marks."], "members": [{"member": "n = 0 (Zr32O64)", "r²SCAN+rVV10": 4.4, "r²SCAN": 4.4, "PBEsol": 3.87, "LDA": 3.9, "HSE06": 5.52, "G₀W₀@r²SCAN": 5.76}, {"member": "n = 1 (Zr30AlScO63)", "r²SCAN+rVV10": 3.99, "r²SCAN": 4.01, "PBEsol": 3.54, "LDA": 3.54, "HSE06": 5.09}, {"member": "n = 2 (Zr28Al2Sc2O62)", "note": "The polar phase isn't kept in LDA. Its own record lists a doubt. Of two searches for the stress-free polar phase, before any neutral vacancy was added, the less distorted cell was kept, which lay 23% of the way to another phase or variant. The other, at 30%, was 5 meV per formula unit lower in r²SCAN+rVV10.", "r²SCAN+rVV10": 4.08, "r²SCAN": 4.14, "PBEsol": 3.64, "HSE06": 5.21}], "agreement": {"margin": 0.03, "all methods": {"on_each_member's_sign": {"agree": 3, "disagree": 0}, "on_each_pair's_order": {"agree": 3, "disagree": 0}}, "r²SCAN against r²SCAN+rVV10": {"on_each_member's_sign": {"agree": 3, "disagree": 0}, "on_each_pair's_order": {"agree": 3, "disagree": 0}, "mean_difference": 0.0267, "mean_absolute_difference_as_percent_of_the_mean_size": 0.6, "mean_absolute_difference_in_changes_between_members_as_percent_of_their_mean_size": 14.6}, "PBEsol against r²SCAN+rVV10": {"on_each_member's_sign": {"agree": 3, "disagree": 0}, "on_each_pair's_order": {"agree": 3, "disagree": 0}, "mean_difference": -0.473, "mean_absolute_difference_as_percent_of_the_mean_size": 11.4, "mean_absolute_difference_in_changes_between_members_as_percent_of_their_mean_size": 22.0}, "HSE06 against r²SCAN+rVV10": {"on_each_member's_sign": {"agree": 3, "disagree": 0}, "on_each_pair's_order": {"agree": 3, "disagree": 0}, "mean_difference": 1.12, "mean_absolute_difference_as_percent_of_the_mean_size": 26.9, "mean_absolute_difference_in_changes_between_members_as_percent_of_their_mean_size": 7.3}, "LDA against r²SCAN+rVV10": {"on_each_member's_sign": {"agree": 2, "disagree": 0}, "on_each_pair's_order": {"agree": 1, "disagree": 0}, "mean_difference": -0.475, "mean_absolute_difference_as_percent_of_the_mean_size": 11.3, "mean_absolute_difference_in_changes_between_members_as_percent_of_their_mean_size": 12.2}}}, {"quantity": "the barrier to uniform reversal by the tetragonal structure, in meV per formula unit", "methods_and_checks": ["DFT, from structures that the learned potential PET-MAD proposed. Each semilocal functional has its own relaxations, and any other method is a single point on those of r²SCAN+rVV10. A barrier is its top over the starting state, so it leaves out the larger climb from any lower structure on the way. Barriers have no measured values. The nearest checks against measurements follow, for r²SCAN+rVV10. The steepest slope of a uniform reversal's energy against its polarisation, on the route where it's least, against the coercive fields along c of (111) HfO2 films with Ce, Y or Zr: 7.7 times as large on 5 values (mark 50%). This missed our marks. Films switch by nuclei and moving walls."], "members": [{"member": "n = 0 (Zr32O64)", "r²SCAN+rVV10": 42.2, "r²SCAN": 40.8, "PBEsol": 41.5, "LDA": 39.0, "HSE06": 41.1, "RPA@r²SCAN": 45.6}, {"member": "n = 1 (Zr30AlScO63)", "r²SCAN+rVV10": 40.3, "r²SCAN": 38.3, "PBEsol": 39.2, "LDA": 40.0, "HSE06": 37.7}, {"member": "n = 2 (Zr28Al2Sc2O62)", "note": "No value, as the reversed state relaxed to a structure nearer to the tetragonal phase."}], "agreement": {"margin": 2.0, "all methods": {"on_each_member's_sign": {"agree": 2, "disagree": 0}, "on_each_pair's_order": {"agree": 0, "disagree": 0, "too_close_to_tell": 1}}, "r²SCAN against r²SCAN+rVV10": {"on_each_member's_sign": {"agree": 2, "disagree": 0}, "on_each_pair's_order": {"agree": 0, "disagree": 0, "too_close_to_tell": 1}, "mean_difference": -1.7, "mean_absolute_difference_as_percent_of_the_mean_size": 4.1, "mean_absolute_difference_in_changes_between_members_as_percent_of_their_mean_size": null}, "PBEsol against r²SCAN+rVV10": {"on_each_member's_sign": {"agree": 2, "disagree": 0}, "on_each_pair's_order": {"agree": 0, "disagree": 0, "too_close_to_tell": 1}, "mean_difference": -0.9, "mean_absolute_difference_as_percent_of_the_mean_size": 2.2, "mean_absolute_difference_in_changes_between_members_as_percent_of_their_mean_size": null}, "LDA against r²SCAN+rVV10": {"on_each_member's_sign": {"agree": 2, "disagree": 0}, "on_each_pair's_order": {"agree": 0, "disagree": 0, "too_close_to_tell": 1}, "mean_difference": -1.75, "mean_absolute_difference_as_percent_of_the_mean_size": 4.2, "mean_absolute_difference_in_changes_between_members_as_percent_of_their_mean_size": null}, "HSE06 against r²SCAN+rVV10": {"on_each_member's_sign": {"agree": 2, "disagree": 0}, "on_each_pair's_order": {"agree": 0, "disagree": 0, "too_close_to_tell": 1}, "mean_difference": -1.85, "mean_absolute_difference_as_percent_of_the_mean_size": 4.5, "mean_absolute_difference_in_changes_between_members_as_percent_of_their_mean_size": null}}}, {"quantity": "the barrier to uniform reversal across the cation planes, in meV per formula unit", "methods_and_checks": ["DFT, from structures that the learned potential PET-MAD proposed. Each semilocal functional has its own relaxations, and any other method is a single point on those of r²SCAN+rVV10. A barrier is its top over the starting state, so it leaves out the larger climb from any lower structure on the way. Barriers have no measured values. The nearest checks against measurements follow, for r²SCAN+rVV10. The steepest slope of a uniform reversal's energy against its polarisation, on the route where it's least, against the coercive fields along c of (111) HfO2 films with Ce, Y or Zr: 7.7 times as large on 5 values (mark 50%). This missed our marks. Films switch by nuclei and moving walls."], "members": [{"member": "n = 0 (Zr32O64)", "r²SCAN+rVV10": 129.1, "r²SCAN": 142.4, "PBEsol": 134.8, "LDA": 130.7, "HSE06": 163.8, "RPA@r²SCAN": 144.0}, {"member": "n = 1 (Zr30AlScO63)", "r²SCAN+rVV10": 116.7, "r²SCAN": 128.7, "PBEsol": 119.9, "LDA": 116.5, "HSE06": 147.4}, {"member": "n = 2 (Zr28Al2Sc2O62)", "note": "No value, as the reversed state relaxed to a structure nearer to the tetragonal phase."}], "agreement": {"margin": 2.0, "all methods": {"on_each_member's_sign": {"agree": 2, "disagree": 0}, "on_each_pair's_order": {"agree": 1, "disagree": 0}}, "r²SCAN against r²SCAN+rVV10": {"on_each_member's_sign": {"agree": 2, "disagree": 0}, "on_each_pair's_order": {"agree": 1, "disagree": 0}, "mean_difference": 12.6, "mean_absolute_difference_as_percent_of_the_mean_size": 10.3, "mean_absolute_difference_in_changes_between_members_as_percent_of_their_mean_size": 10.5}, "PBEsol against r²SCAN+rVV10": {"on_each_member's_sign": {"agree": 2, "disagree": 0}, "on_each_pair's_order": {"agree": 1, "disagree": 0}, "mean_difference": 4.45, "mean_absolute_difference_as_percent_of_the_mean_size": 3.6, "mean_absolute_difference_in_changes_between_members_as_percent_of_their_mean_size": 20.2}, "LDA against r²SCAN+rVV10": {"on_each_member's_sign": {"agree": 2, "disagree": 0}, "on_each_pair's_order": {"agree": 1, "disagree": 0}, "mean_difference": 0.7, "mean_absolute_difference_as_percent_of_the_mean_size": 0.7, "mean_absolute_difference_in_changes_between_members_as_percent_of_their_mean_size": 14.5}, "HSE06 against r²SCAN+rVV10": {"on_each_member's_sign": {"agree": 2, "disagree": 0}, "on_each_pair's_order": {"agree": 1, "disagree": 0}, "mean_difference": 32.7, "mean_absolute_difference_as_percent_of_the_mean_size": 26.6, "mean_absolute_difference_in_changes_between_members_as_percent_of_their_mean_size": 32.3}}}, {"quantity": "the barrier on the lowest free path found, in meV per formula unit", "methods_and_checks": ["DFT, from structures that the learned potential PET-MAD proposed. Each semilocal functional has its own relaxations, and any other method is a single point on those of r²SCAN+rVV10. A barrier is its top over the starting state, so it leaves out the larger climb from any lower structure on the way. On a free path the rows of atoms needn't reverse in step, so its barrier depends on the cell's size. The main method is r²SCAN+rVV10. The other methods have only the saddle that is highest in the main one. Barriers have no measured values. The nearest checks against measurements follow, for r²SCAN+rVV10. The steepest slope of a uniform reversal's energy against its polarisation, on the route where it's least, against the coercive fields along c of (111) HfO2 films with Ce, Y or Zr: 7.7 times as large on 5 values (mark 50%). This missed our marks. Films switch by nuclei and moving walls."], "members": [{"member": "n = 0 (Zr32O64)", "note": "Its rows are in step at its top.", "r²SCAN+rVV10": 42.2, "r²SCAN": 40.8, "PBEsol": 41.6, "LDA": 38.3, "HSE06": 40.9}, {"member": "n = 1 (Zr30AlScO63)", "r²SCAN+rVV10": 29.7, "r²SCAN": 28.2, "PBEsol": 30.3, "LDA": 30.4, "HSE06": 27.8}, {"member": "n = 2 (Zr28Al2Sc2O62)", "note": "No value, for a reason that its own record gives."}], "agreement": {"margin": 2.0, "all methods": {"on_each_member's_sign": {"agree": 2, "disagree": 0}, "on_each_pair's_order": {"agree": 1, "disagree": 0}}, "r²SCAN against r²SCAN+rVV10": {"on_each_member's_sign": {"agree": 2, "disagree": 0}, "on_each_pair's_order": {"agree": 1, "disagree": 0}, "mean_difference": -1.45, "mean_absolute_difference_as_percent_of_the_mean_size": 4.0, "mean_absolute_difference_in_changes_between_members_as_percent_of_their_mean_size": 0.8}, "PBEsol against r²SCAN+rVV10": {"on_each_member's_sign": {"agree": 2, "disagree": 0}, "on_each_pair's_order": {"agree": 1, "disagree": 0}, "mean_difference": 0.0, "mean_absolute_difference_as_percent_of_the_mean_size": 1.7, "mean_absolute_difference_in_changes_between_members_as_percent_of_their_mean_size": 9.6}, "LDA against r²SCAN+rVV10": {"on_each_member's_sign": {"agree": 2, "disagree": 0}, "on_each_pair's_order": {"agree": 1, "disagree": 0}, "mean_difference": -1.6, "mean_absolute_difference_as_percent_of_the_mean_size": 6.4, "mean_absolute_difference_in_changes_between_members_as_percent_of_their_mean_size": 36.8}, "HSE06 against r²SCAN+rVV10": {"on_each_member's_sign": {"agree": 2, "disagree": 0}, "on_each_pair's_order": {"agree": 1, "disagree": 0}, "mean_difference": -1.6, "mean_absolute_difference_as_percent_of_the_mean_size": 4.5, "mean_absolute_difference_in_changes_between_members_as_percent_of_their_mean_size": 4.8}}}, {"quantity": "the polarisation that reverses by the tetragonal structure, in μC/cm²", "methods_and_checks": ["DFT, from structures that the learned potential PET-MAD proposed. Each semilocal functional has its own relaxations, and any other method is a single point on those of r²SCAN+rVV10. The nearest checks against measurements follow, for r²SCAN+rVV10. The polarisation by the tetragonal route, against spontaneous ones inferred from Y-doped HfO2 films: 12% off on 3 values (mark 20%). This met our marks. That polarisation, against √3 times the remanent one of (111) HfO2 films with Ce, Y or Zr: 2.1 times as large on 5 values (mark 20%); the changes are 46% off; 2 of 2 go the right way. This missed our marks. A remanent value counts only the part of a film that is polar and switches."], "members": [{"member": "n = 0 (Zr32O64)", "r²SCAN+rVV10": 53.7, "r²SCAN": 51.7, "PBEsol": 54.5, "LDA": 56.4}, {"member": "n = 1 (Zr30AlScO63)", "r²SCAN+rVV10": 46.6, "r²SCAN": 44.5, "PBEsol": 48.0, "LDA": 49.6}, {"member": "n = 2 (Zr28Al2Sc2O62)", "note": "No value, as the reversed state relaxed to a structure nearer to the tetragonal phase."}], "agreement": {"margin": 0.3, "all methods": {"on_each_member's_sign": {"agree": 2, "disagree": 0}, "on_each_pair's_order": {"agree": 1, "disagree": 0}}, "r²SCAN against r²SCAN+rVV10": {"on_each_member's_sign": {"agree": 2, "disagree": 0}, "on_each_pair's_order": {"agree": 1, "disagree": 0}, "mean_difference": -2.05, "mean_absolute_difference_as_percent_of_the_mean_size": 4.1, "mean_absolute_difference_in_changes_between_members_as_percent_of_their_mean_size": 1.4}, "PBEsol against r²SCAN+rVV10": {"on_each_member's_sign": {"agree": 2, "disagree": 0}, "on_each_pair's_order": {"agree": 1, "disagree": 0}, "mean_difference": 1.1, "mean_absolute_difference_as_percent_of_the_mean_size": 2.2, "mean_absolute_difference_in_changes_between_members_as_percent_of_their_mean_size": 8.5}, "LDA against r²SCAN+rVV10": {"on_each_member's_sign": {"agree": 2, "disagree": 0}, "on_each_pair's_order": {"agree": 1, "disagree": 0}, "mean_difference": 2.85, "mean_absolute_difference_as_percent_of_the_mean_size": 5.7, "mean_absolute_difference_in_changes_between_members_as_percent_of_their_mean_size": 4.2}}}, {"quantity": "the polarisation that reverses across the cation planes, in μC/cm²", "methods_and_checks": ["DFT, from structures that the learned potential PET-MAD proposed. Each semilocal functional has its own relaxations, and any other method is a single point on those of r²SCAN+rVV10. The nearest checks against measurements follow, for r²SCAN+rVV10. The polarisation by the tetragonal route, against spontaneous ones inferred from Y-doped HfO2 films: 12% off on 3 values (mark 20%). This met our marks. That polarisation, against √3 times the remanent one of (111) HfO2 films with Ce, Y or Zr: 2.1 times as large on 5 values (mark 20%); the changes are 46% off; 2 of 2 go the right way. This missed our marks. A remanent value counts only the part of a film that is polar and switches."], "members": [{"member": "n = 0 (Zr32O64)", "r²SCAN+rVV10": 66.5, "r²SCAN": 67.8, "PBEsol": 66.2, "LDA": 66.1}, {"member": "n = 1 (Zr30AlScO63)", "r²SCAN+rVV10": 68.3, "r²SCAN": 69.7, "PBEsol": 67.6, "LDA": 67.8}, {"member": "n = 2 (Zr28Al2Sc2O62)", "note": "No value, as the reversed state relaxed to a structure nearer to the tetragonal phase."}], "agreement": {"margin": 0.3, "all methods": {"on_each_member's_sign": {"agree": 2, "disagree": 0}, "on_each_pair's_order": {"agree": 1, "disagree": 0}}, "r²SCAN against r²SCAN+rVV10": {"on_each_member's_sign": {"agree": 2, "disagree": 0}, "on_each_pair's_order": {"agree": 1, "disagree": 0}, "mean_difference": 1.35, "mean_absolute_difference_as_percent_of_the_mean_size": 2.0, "mean_absolute_difference_in_changes_between_members_as_percent_of_their_mean_size": 5.6}, "PBEsol against r²SCAN+rVV10": {"on_each_member's_sign": {"agree": 2, "disagree": 0}, "on_each_pair's_order": {"agree": 1, "disagree": 0}, "mean_difference": -0.5, "mean_absolute_difference_as_percent_of_the_mean_size": 0.7, "mean_absolute_difference_in_changes_between_members_as_percent_of_their_mean_size": 22.2}, "LDA against r²SCAN+rVV10": {"on_each_member's_sign": {"agree": 2, "disagree": 0}, "on_each_pair's_order": {"agree": 1, "disagree": 0}, "mean_difference": -0.45, "mean_absolute_difference_as_percent_of_the_mean_size": 0.7, "mean_absolute_difference_in_changes_between_members_as_percent_of_their_mean_size": 5.6}}}]}